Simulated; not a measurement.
{"film": "amorphous In–Ga–Zn oxide (In:Ga:Zn = 2:1:3)", "defect": "a proton", "series": "Protons in whole cells of amorphous In–Ga–Zn oxides, from film to film", "method": "Plane-wave PAW DFT in our DFT code, at the one k-point (¼, ¼, ¼) and at the film's own fixed lattice. r²SCAN found the structures, with the middle of a smooth cutoff at 330 eV in the searches and then at 540 eV. HSE06, DD-PBE0 and HISS are single points at those structures, at 510 eV. DD-PBE0 has 1/ε∞ = 0.26 of exact exchange, by the film's calculated ε∞, and HISS is a double range-separated hybrid. An even number of electrons was relaxed without spin, and then tested for a lower magnetic state in r²SCAN, but not in the hybrids. \"HSE06, relaxed\" has each structure converged again in HSE06. The search alone was at the k-point (½, ½, ½). A site is named by the metals about its O in the perfect film. The proton was relaxed from three starts on every O, and from more on the lower ones, with no anneal of the film. The hydride was relaxed in holes throughout the cell, and again about the lowest. A minimum or a hop wasn't kept if its atoms that move over 0.5 Å are 20 or more, and form a chain across the cell, and so join their own images. A glass can relax for good when it's disturbed. So at low or limiting minima the defect was undone and the film relaxed, and any gain of over 0.05 eV was added back there, and at each minimum that is nearer to that film than to the first. That test can miss a gain, so a low site may still owe some of its depth to one. It can also find a gain that a form hadn't taken, which puts that form too high. H⁻ was also searched at a few single sites of the same cell, at (¼, ¼, ¼) and with its hops. The lowest of those forms count too where, after tests for a chain and for a gain, they lie clearly under the others in r²SCAN or in a hybrid's single point. At −1, H was also searched throughout the cell as a hydroxyl beside two electrons that metals trap, mostly by drawing two metals together as the O between them made way. That search was at (¼, ¼, ¼), and passed over any form whose undoing left the glass itself lower. Each such form has its own correction for images. It had no hops, so how fast it arises is unknown. The table's energies are r²SCAN single points at 540 eV on the search's structures. An O's lowest minimum may also be one that the search for hops came upon, and the low sites were searched hardest. The cell's lowest were relaxed again at 540 eV. A linear fit of ours, of the hybrids' energies to interatomic distances, then picked any further minima of charge +1 that a hybrid might put under the lowest, and up to three of those were converged too. One was passed over if it lay in another relaxed film, or if its own or a neighbour's undoing showed a gain in r²SCAN, or by that fit one of over half its depth in a hybrid. No value is the fit's. A formation energy has the Fermi level at the same method's conduction edge, with the atoms at rest, counts O from ½O₂ and H from ½H₂, and has Kumagai and Oba's correction for a charge's images, as the mean over the cell's converged structures at that charge. The level is the Fermi level at which the lowest forms that were found at the two charges tie, wherever they lie in the cell. It's counted from that edge, so one in the gap is negative. Lengths, charges and harmonic wavenumbers are r²SCAN's. In, Ga and Zn count as bonded to O within 2.65, 2.35 and 2.5 Å, and to H within 2.45, 2.2 and 2.25. A bond to O is broken or made if it passes that by 0.15 Å on both sides.", "film's_making": "The film is modelled by 7 cubic, periodic and stoichiometric cells of 162 atoms, with no surface and no hydrogen of their own. A learned potential cooled each from a melt, at 10 K/ps from 1,900 to 700 K, at no pressure. 3 more of this film's cells were dropped for beginning to crystallise. r²SCAN relaxed the cells to zero pressure, though a cube keeps a shear stress of about 1 GPa, and aged them: it put a vacancy (neutral, and +2) or a proton at each O, or a hydride beside each metal atom, relaxed, undid that and relaxed again, and kept any form that was over 0.04 eV lower with no O–O or metal–metal bond. A wider search can still find lower ones. A sputtered or ALD film isn't made so, and its structure may differ.", "known_errors": "In six cells of different compositions, r²SCAN's search for the proton went on with more starts at every O and about 70% more hops, which lowered the lowest site in one, by 0.06 eV. An anneal by a learned potential, of 32 ps at up to 900 K, then led to a deeper site in two, by 0.12 and 0.18 eV (9 and 15% of the long-range barrier), or in all six, by up to 0.5, if changes that span the cell count. None of those cells was of lowered density. Some of a site's depth in a hybrid may be a gain of the film's that r²SCAN lacks. The remaining tests were of defects at single sites in such films. Forms in five compositions were relaxed again in cells eight times as large, in r²SCAN at the lower cutoff and with no new search. Some bare vacancies then gave their electrons to the band, and fell by 0.4 to 1.5 eV (30% of r²SCAN's gap or more), so the small cell can hold forms that a film wouldn't. They were all three neutral ones whose filled level lay within 0.3 eV of the conduction edge, three of 13 from there to 0.7, and seven of nine at +1 within 0.6, but none of 13 deeper forms. With electrons kept at the defect, 39 levels moved by 0.05 eV (root mean square; 4% of that gap), and 81 formation energies by 0.06, but 20 others, in which more than five atoms move over 0.5 Å, by 0.18 (15%). At the same structures, 16 r²SCAN levels differed in VASP by 0.04 eV, and 40 formation energies by 0.07 (root mean squares; 3 and 5% of the gap). From each method's conduction edge, 29 levels lay on average 0.57 eV higher in r²SCAN than in the RPA with G₀W₀'s edge, and 0.40 higher in HSE06 (19 and 14% of G₀W₀'s gap). DD-PBE0's and HISS's differed from the RPA's by 2 and 5% of it (root mean squares), though their gaps are 17% wider. Those tests were made before the hydroxyl was searched at −1. With about twice the starts its energy stayed within 0.05 eV at 17 of 24 sites, fell at six, by up to 0.3 eV (about 25% of r²SCAN's gap), and rose at one, by 0.4. A site then also starts from the whole cell's other minima, which lowered about one in eight, by a median of 0.3 eV and up to 1.2. Others may be missed by as much. In cells eight times as large, 20 forms with two electrons trapped beside one H were relaxed again too. Five of the nine whose filled level lay over r²SCAN's conduction edge or within 0.3 eV of it gave them to the band, but none of 11 deeper ones. With their electrons kept, their levels moved by 0.05 eV (root mean square; 3% of r²SCAN's gap). With the hydroxyl, 13 r²SCAN levels differed in VASP by 0.02 eV (2% of the gap), and 11 lay on average 0.57 eV over the RPA's, HSE06's 0.36 over, DD-PBE0's 0.04 under and HISS's 0.06 over (19, 12, 1 and 2% of G₀W₀'s gap). The correction for images puts its whole charge at the H, which by a model of two point charges lowers its level by about 0.02 eV.", "lab_check": "We found no measured thermodynamic level or formation energy of this defect in an amorphous film, so those and their trends with composition are unchecked. r²SCAN and HSE06 make H a shallow donor in crystalline ZnO, In₂O₃ and β-Ga₂O₃, as H or muonium is observed to be, while DD-PBE0 and HISS put its (+1/−1) level 0.3 eV under β-Ga₂O₃'s conduction edge. In dense amorphous InGaZnO₄ each method makes the lowest H⁺ stabler than the lowest H⁻ up to the conduction edge, in all eight cells, and in HSE06 no neutral atom was stable at any of 58 sites, as measured carriers and muons imply. A hydroxyl beside two trapped electrons, which was searched after that check, is stabler than the cell's lowest H⁺ at the edge in one of them in DD-PBE0 and HISS, and in none in r²SCAN or HSE06. With no bar set, H⁻'s filled level there (at the 50 or so sites where it stood out from the valence band) was on average 27% shallower in HSE06 than a measured state that grows with H but may be OH's, and 3 to 6% deeper in HISS and DD-PBE0. Five of hydrogen's harmonic wavenumbers in crystalline ZnO and In₂O₃ were 5.3% from measured ones in r²SCAN (root mean square, with the stretches' anharmonicity taken out), which just misses our bar of 5%. HSE06's gap of amorphous InGaZnO₄ is 21% under measured ones, and DD-PBE0's and HISS's are 8 to 9% over.", "cell": {"name": "cell 7", "atoms": "In24 Ga12 Zn36 O90", "side_Å": 12.76, "film's_density_g/cm³": 6.06, "defects_per_cm³": "5e+20"}, "table_in_r²SCAN": {"columns": "the O and its metals; and at its lowest minimum, H's distances to that O and to the next in Å, the furthest move of an atom of the film in Å, and the energy. Energies are in eV, over the table's lowest.", "rows": ["72 InGaZn 0.975 1.96 0.6 1.14", "73 InZn2 0.980 2.16 0.3 0.01", "74 InGaZn 1.000 1.75 0.5 0.44", "75 Zn4 0.978 1.90 0.4 1.37", "76 In2Zn 0.992 1.86 0.5 0.65", "77 InZn2 0.975 2.16 0.7 0.27", "78 In2Zn2 0.993 1.71 0.6 0.77", "79 InZn3 1.007 1.68 0.8 0.80", "80 GaZn2 1.020 1.59 0.6 0.43", "81 In3Ga 0.976 2.02 0.8 1.14", "82 In2Zn2 0.983 1.83 1.0 0.61", "83 In2Zn2 1.015 1.63 1.1 1.29", "84 InGaZn 0.970 2.67 1.1 0.57", "85 In2Zn2 1.000 1.70 1.1 1.08", "86 In2Zn2 1.039 1.47 1.2 0.62", "87 In3Ga 0.981 1.76 0.8 0.96", "88 InGaZn2 1.031 1.57 1.1 0.97", "89 Zn3 0.991 1.76 0.3 0.26", "90 Ga2Zn2 0.981 1.86 0.9 1.19", "91 In2GaZn 0.977 1.99 0.7 0.93", "92 In4Zn 0.993 1.86 0.5 1.14", "93 In2Ga 0.971 2.50 0.2 0.94", "94 InZn3 0.994 1.77 1.1 0.34", "95 In2Zn2 0.993 1.73 0.6 0.69", "96 In4 0.983 2.05 0.4 1.00", "97 In3 0.969 2.50 0.2 0.24", "99 In2Zn2 0.966 2.26 0.8 1.00", "100 Zn4 0.979 2.05 0.9 0.67", "101 In2Zn 0.989 1.89 0.2 0.55", "102 InZn3 0.991 1.70 1.2 0.82", "103 InGaZn3 0.987 1.95 0.5 1.35", "104 InGaZn2 0.970 2.36 0.7 1.57", "105 GaZn2 1.016 1.61 0.3 0.46", "106 In3Zn 0.969 2.44 0.7 1.06", "107 InGaZn2 0.986 1.90 0.9 1.00", "108 InZn3 1.016 1.56 0.5 1.00", "109 In2GaZn 0.970 2.19 0.3 1.06", "110 InGaZn2 1.020 1.55 0.6 0.81", "111 InGaZn 0.972 2.74 0.2 1.01", "112 InGaZn2 1.024 1.65 0.7 1.19", "113 In2Zn2 1.004 1.67 0.7 0.62", "114 GaZn2 0.992 1.88 0.4 0.63", "115 In2Zn 0.969 2.53 0.3 0.96", "116 In2Ga 0.986 1.89 0.2 0.79", "117 InGaZn2 0.991 2.09 1.1 1.58", "118 In2Zn2 0.969 2.23 0.4 0.57", "119 In2Zn 0.996 1.78 0.3 0.47", "120 Ga2Zn 0.985 2.15 0.4 0.73", "121 InGaZn 0.983 1.98 0.3 0.56", "122 In3Zn 0.979 2.11 0.9 0.29", "123 InZn3 0.983 1.89 0.7 0.54", "124 GaZn2 1.048 1.49 0.6 0.57", "125 In2GaZn 1.011 1.64 0.5 0.71", "126 Zn4 0.971 2.03 1.2 0.40", "127 In3 0.975 2.43 0.4 0.69", "128 InGaZn 1.006 1.81 0.5 0.38", "129 Ga2Zn 0.977 2.54 0.1 1.15", "130 InGaZn 0.977 2.27 0.2 0.93", "131 GaZn2 1.022 1.59 0.3 0.46", "132 In2GaZn 0.978 1.94 0.4 0.66", "133 In3Zn 0.980 2.08 0.6 0.90", "134 InGaZn 1.003 1.55 0.9 0.58", "135 In2Ga 0.972 2.38 0.3 0.28", "136 GaZn2 0.981 2.12 0.2 0.77", "137 Zn4 0.982 1.71 0.5 1.31", "138 In2GaZn 0.978 1.94 0.8 0.56", "139 In2GaZn 0.999 1.79 0.9 0.44", "140 In3Zn 0.996 1.79 0.8 0.46", "141 In2Zn2 1.013 1.67 1.0 1.13", "142 InZn3 0.982 1.79 1.2 0.77", "143 Zn4 0.988 1.83 0.6 0.21", "144 In2Zn2 0.975 2.50 0.4 1.04", "145 In2Zn2 0.968 2.52 0.8 0.77", "146 In2Zn 0.970 2.84 0.3 0.65", "147 In2GaZn 1.048 1.49 0.7 1.05", "148 In4 0.987 1.89 0.3 1.28", "149 In3Zn 0.969 2.79 0.7 0.10", "150 In3Zn 1.022 1.57 1.2 0.44", "151 GaZn3 0.972 2.07 0.8 0.00", "152 InZn3 1.010 1.54 0.7 0.49", "153 Ga2Zn2 1.004 1.64 0.7 0.10", "154 InGaZn 1.012 1.62 0.4 0.38", "155 InZn2 0.987 1.92 0.5 0.51", "156 In2GaZn 1.028 1.58 0.5 0.75", "157 InGaZn 1.000 1.73 1.4 0.49", "158 InGa2Zn 0.986 1.88 0.9 0.94", "159 InZn3 0.982 1.91 1.0 0.94", "160 InGaZn 1.024 1.57 0.3 0.45", "161 In2Zn2 0.969 2.53 1.1 0.64"], "mean_eV": 0.74, "standard_deviation_eV": 0.35, "mean_by_metals_eV": {"InZn2": "0.26 at 3 sites", "In3Zn": "0.54 at 6 sites", "GaZn2": "0.55 at 6 sites", "InGaZn": "0.63 at 11 sites", "In2Zn": "0.66 at 5 sites", "In2Ga": "0.67 at 3 sites", "InZn3": "0.71 at 8 sites", "In2GaZn": "0.77 at 8 sites", "Zn4": "0.79 at 5 sites", "In2Zn2": "0.83 at 13 sites", "InGaZn2": "1.19 at 6 sites"}}, "O_on_which_no_minimum_was_kept": {"InGaZn": 1}, "cell's_gap_eV": {"r²SCAN": 1.11, "HSE06": 2.24, "DD-PBE0": 3.03, "HISS": 3.15, "HSE06, relaxed": 2.29}, "lowest_at_charge_+1": [{"site": "O 151 (GaZn3)", "its_metals_in_the_perfect_film_(and_how_many_O_each_has)": "Zn at 1.95 Å (4 O), Zn at 1.96 Å (4 O), Ga at 1.98 Å (5 O), Zn at 2.09 Å (5 O)", "hydrogen_is": "a hydroxyl", "hydrogen": [{"nearest_O_Å": 0.972, "next_O_Å": 2.06, "between_those_O_Å": 2.87, "nearest_O's_metals": "Zn at 2.02 Å (4 O), Zn at 2.07 Å (4 O), Zn at 2.22 Å (5 O)", "Bader_charge_e": 0.58}], "H's_wavenumbers_cm⁻¹": [3624, 1020, 592], "film's_change": {"furthest_move": "O by 0.82 Å", "move_over_0.5_Å": "1 O", "bonds_broken": "1 Ga–O and 1 Zn–O"}, "atoms_within_3.5_Å_xyz": "H 0.00 0.00 0.00; O -0.36 0.78 -0.46; O -0.51 -1.95 0.41; Zn -2.32 0.50 -0.12; Zn 1.20 1.05 -1.80; O 1.81 -0.81 -1.86; O 2.46 0.33 1.29; Zn 0.30 2.79 0.21; Zn 2.69 -1.02 -0.02; Ga -1.34 -1.55 2.03; O -2.34 -0.05 1.73; O 0.20 2.22 2.16; Zn 1.28 0.65 2.76; Zn -2.06 -2.33 -0.71; Zn -1.60 1.56 2.46; Zn 0.45 -1.95 -2.67; O 1.98 2.60 -0.80; Ga 0.67 -3.35 0.08; O -0.12 -0.90 3.33", "formation_energy_eV": {"r²SCAN": -1.2, "HSE06": -1.02, "DD-PBE0": -0.69, "HISS": -0.74, "HSE06, relaxed": -0.99}}, {"site": "O 73 (InZn2)", "its_metals_in_the_perfect_film_(and_how_many_O_each_has)": "Zn at 1.87 Å (4 O), Zn at 1.90 Å (4 O), In at 2.05 Å (6 O)", "hydrogen_is": "a hydroxyl", "hydrogen": [{"nearest_O_Å": 0.979, "next_O_Å": 2.16, "between_those_O_Å": 3.12, "nearest_O's_metals": "Zn at 2.00 Å (4 O), Zn at 2.07 Å (5 O), In at 2.23 Å (6 O)", "Bader_charge_e": 0.61}], "H's_wavenumbers_cm⁻¹": [3501, 984, 880], "film's_change": {"furthest_move": "O by 0.27 Å"}, "atoms_within_3.5_Å_xyz": "H 0.00 0.00 0.00; O 0.64 0.69 0.27; O -1.12 -1.60 -0.92; O 0.03 -1.62 1.66; Zn 0.64 0.25 2.29; Zn 2.43 0.10 -0.36; O -2.01 1.58 -0.83; In -0.15 2.70 -0.30; In -2.92 -0.53 -0.36; Zn -0.60 -1.26 -2.74; Ga -0.48 -3.14 0.02; O -2.73 -0.66 1.75; Ga -1.62 -1.95 2.40", "formation_energy_eV": {"r²SCAN": -1.19, "HSE06": -1.02, "DD-PBE0": -0.69, "HISS": -0.72, "HSE06, relaxed": -0.99}}], "lowest_H⁻_at_charge_−1,_from_164_starts": [{"hydrogen_is": "H on metal", "hydrogen": [{"nearest_O_Å": 2.469, "its_metals": "Ga at 1.55 Å (3 O), Zn at 1.89 Å (4 O)", "Bader_charge_e": -0.39}], "H's_wavenumbers_cm⁻¹": [1976, 715, 647], "film's_change": {"furthest_move": "O by 1.88 Å", "move_over_0.5_Å": "5 O, 1 Ga and 1 Zn", "bonds_broken": "2 Ga–O and 2 Zn–O", "bonds_made": "2 In–O, 1 Ga–O and 1 Zn–O"}, "atoms_within_3.5_Å_xyz": "H 0.00 0.00 0.00; Ga -1.07 -0.98 0.57; Zn 1.43 1.15 0.47; O 1.58 1.09 -1.55; O 2.18 -0.50 1.41; O -1.62 1.77 -1.26; O -0.13 2.49 1.11; O -1.66 -0.32 2.18; O 1.03 -2.21 -1.39; O -0.41 -2.68 1.01; O -2.60 -1.28 -0.46; Zn -0.84 1.38 2.67; In 1.89 -2.50 0.37; O -0.77 -0.60 -3.01; In 1.25 -0.93 -2.96; Ga -1.34 3.16 -0.11; In 0.15 2.44 -2.42", "formation_energy_eV": {"r²SCAN": 0.68, "HSE06": 0.61, "DD-PBE0": 0.25, "HISS": 0.27, "HSE06, relaxed": 0.57}, "notes": ["It came from the search at a single site, whose runs are in that one's record.", "The film doesn't go back once this form is undone, but in r²SCAN stays 0.25 eV over where it began, which could hide a gain of its own."]}, {"hydrogen_is": "H on metal", "hydrogen": [{"nearest_O_Å": 2.424, "its_metals": "Ga at 1.55 Å (3 O), Zn at 1.88 Å (4 O)", "Bader_charge_e": -0.39}], "H's_wavenumbers_cm⁻¹": [2005, 726, 632], "film's_change": {"furthest_move": "O by 1.88 Å", "move_over_0.5_Å": "7 O, 1 Ga and 1 Zn", "bonds_broken": "2 Ga–O and 5 Zn–O", "bonds_made": "4 In–O, 1 Ga–O and 2 Zn–O"}, "atoms_within_3.5_Å_xyz": "H 0.00 0.00 0.00; Ga -1.04 -0.99 0.58; Zn 1.40 1.15 0.48; O 1.57 1.07 -1.51; O 2.16 -0.53 1.43; O -1.62 1.76 -1.25; O -0.14 2.48 1.11; O -1.60 -0.36 2.22; O 1.08 -2.20 -1.40; O -0.34 -2.69 1.03; O -2.58 -1.31 -0.42; O -0.79 -0.60 -2.96; Zn -0.87 1.40 2.67; In 1.90 -2.53 0.40; In 1.25 -0.87 -2.95; Ga -1.34 3.16 -0.13; In 0.17 2.42 -2.43", "formation_energy_eV": {"r²SCAN": 0.79, "HSE06": 0.79, "DD-PBE0": 0.44, "HISS": 0.53, "HSE06, relaxed": 0.57}, "notes": ["Converging it again in HSE06 moved an atom by 0.8 Å, to another structure, whose energy is the one given."]}, {"hydrogen_is": "H on metal", "hydrogen": [{"nearest_O_Å": 2.447, "its_metals": "Ga at 1.55 Å (3 O), Zn at 1.81 Å (4 O)", "Bader_charge_e": -0.4}], "H's_wavenumbers_cm⁻¹": [2015, 726, 641], "film's_change": {"furthest_move": "O by 1.96 Å", "move_over_0.5_Å": "4 O and 1 Zn", "bonds_broken": "1 Ga–O and 2 Zn–O", "bonds_made": "2 In–O, 1 Ga–O and 2 Zn–O"}, "atoms_within_3.5_Å_xyz": "H 0.00 0.00 0.00; Ga -1.01 -1.06 0.51; Zn 1.41 1.07 0.41; O 1.55 0.98 -1.62; O -0.20 2.41 1.04; O 2.19 -0.61 1.33; O 0.83 -2.30 -1.25; O -1.63 1.74 -1.37; O -1.78 -0.50 2.07; O -2.52 -1.34 -0.56; O -0.35 -2.74 1.12; Zn -1.01 1.23 2.52; In 1.22 -1.03 -2.76; O -0.76 -0.73 -3.10; In 1.87 -2.65 0.43; Ga -1.38 3.11 -0.20; In 0.13 2.38 -2.50", "formation_energy_eV": {"r²SCAN": 1.03, "HSE06": 1.04, "DD-PBE0": 0.7, "HISS": 0.83, "HSE06, relaxed": 1.02}}], "level_(+1/−1)_with_H⁻_alone_at_−1,_from_the_conduction_edge_eV": {"r²SCAN": 0.94, "HSE06": 0.81, "DD-PBE0": 0.47, "HISS": 0.51, "HSE06, relaxed": 0.78}, "methods_agree_on_its_sign": true, "lowest_hydroxyls_beside_two_trapped_electrons_at_charge_−1,_from_405_starts": [{"hydrogen_is": "a hydroxyl", "hydrogen": [{"nearest_O_Å": 1.015, "next_O_Å": 1.52, "between_those_O_Å": 2.53, "nearest_O's_metals": "Ga at 1.83 Å (4 O), Zn at 2.11 Å (5 O), In at 2.47 Å (4 O)", "Bader_charge_e": 0.63}], "trapped_electrons": {"of_the_highest_filled_level": "In with 4 O has 18% (and gains 0.57 e), In with 5 O has 15% (and gains 0.50 e)", "closest_of_those_metals": "In–In at 2.72 Å, against 3.52 in the perfect film"}, "H's_wavenumbers_cm⁻¹": [2713, 1319, 1037], "film's_change": {"furthest_move": "O by 2.16 Å", "move_over_0.5_Å": "5 O, 2 Ga, 2 Zn and 2 In", "bonds_broken": "3 In–O, 1 Ga–O and 3 Zn–O", "bonds_made": "3 In–O, 1 Ga–O and 3 Zn–O"}, "atoms_within_3.5_Å_xyz": "H 0.00 0.00 0.00; O 0.58 -0.64 0.53; O -0.79 1.13 -0.65; Ga -0.63 -1.78 1.31; Zn 2.16 0.54 1.25; O 2.41 0.59 -0.81; Ga -0.60 2.50 0.55; O 0.19 -1.43 -2.21; O 0.58 1.90 1.81; In 0.99 1.88 -1.80; In 2.03 -1.54 -1.26; O -2.05 -2.05 0.15; Zn -2.48 1.03 -1.51; O -1.01 -1.01 2.91; Zn -1.40 -2.37 -1.71; Zn -0.13 0.71 3.30", "formation_energy_eV": {"r²SCAN": -0.34, "HSE06": -0.66, "DD-PBE0": -1.0, "HISS": -0.89, "HSE06, relaxed": -0.73}, "notes": ["It came from the search at a single site, whose runs are in that one's record.", "The film doesn't go back once this form is undone, but in r²SCAN stays 0.25 eV over where it began, which could hide a gain of its own."]}, {"hydrogen_is": "a hydroxyl", "hydrogen": [{"nearest_O_Å": 1.013, "next_O_Å": 1.54, "between_those_O_Å": 2.54, "nearest_O's_metals": "Ga at 1.83 Å (4 O), Zn at 2.09 Å (5 O), In at 2.49 Å (4 O)", "Bader_charge_e": 0.63}], "trapped_electrons": {"of_the_highest_filled_level": "In with 4 O has 17% (and gains 0.56 e), In with 5 O has 15% (and gains 0.51 e)", "closest_of_those_metals": "In–In at 2.72 Å, against 3.52 in the perfect film"}, "H's_wavenumbers_cm⁻¹": [2752, 1315, 1033], "film's_change": {"furthest_move": "O by 2.21 Å", "move_over_0.5_Å": "2 O, 1 Zn, 1 Ga and 2 In", "bonds_broken": "3 In–O and 2 Zn–O", "bonds_made": "1 In–O, 1 Ga–O and 2 Zn–O"}, "atoms_within_3.5_Å_xyz": "H 0.00 0.00 0.00; O 0.58 -0.64 0.54; O -0.80 1.14 -0.67; Ga -0.64 -1.78 1.28; Zn 2.16 0.53 1.23; O 2.40 0.56 -0.83; Ga -0.61 2.49 0.54; O 0.54 1.87 1.82; O 0.21 -1.48 -2.24; In 0.96 1.86 -1.82; O -2.02 -1.97 0.08; In 2.03 -1.58 -1.26; Zn -2.51 0.97 -1.49; Zn -1.38 -2.41 -1.72; O -1.09 -1.14 2.90; Zn -0.22 0.60 3.25", "formation_energy_eV": {"r²SCAN": -0.11, "HSE06": -0.31, "DD-PBE0": -0.64, "HISS": -0.42, "HSE06, relaxed": -0.73}, "notes": ["Converging it again in HSE06 moved an atom by 0.9 Å, to another structure, whose energy is the one given.", "The film doesn't go back once this form is undone, but in r²SCAN stays 0.44 eV over where it began, which could hide a gain of its own."]}], "that_level_with_the_lower_of_H⁻_and_a_hydroxyl_beside_two_trapped_electrons_eV": {"r²SCAN": 0.43, "HSE06": 0.18, "DD-PBE0": -0.15, "HISS": -0.08, "HSE06, relaxed": 0.13}, "methods_agree_on_that_one's_sign": false, "notes": ["The defect was undone at 35 minima of charge +1, and the film gained under 0.05 eV at each."], "run_times": ["rough r²SCAN relaxations of a search, in our DFT code, 73 runs (162 to 163 atoms): 7 to 59 s each on one H200.", "r²SCAN single points at the search's sites, with the search for lower states, in our DFT code, 4 runs (163 atoms): 59 to 92 s each on one H200.", "rough r²SCAN relaxations of a search, in our DFT code (163 atoms): 33 s on one H100.", "r²SCAN relaxation and single point, in our DFT code, 9 runs (162 to 163 atoms): 12 to 16 s each on one H200.", "single points in HSE06, DD-PBE0, HISS, with the search for lower states, in our DFT code, 6 runs (162 to 163 atoms): 39 to 62 s each on one H100.", "HSE06 relaxation and single point, in our DFT code, 9 runs (162 to 163 atoms): 19 to 28 s each on one H200.", "single points in HSE06, DD-PBE0, HISS, with the search for lower states, in our DFT code, 18 runs (163 atoms): 36 to 49 s each on one H200.", "single points in r²SCAN, HSE06, DD-PBE0, HISS, with the search for lower states, in our DFT code (162 atoms): 110 s on one H200.", "single points in HSE06, with the search for lower states, in our DFT code (162 atoms): 32 s on one H200.", "the whole cell's rough r²SCAN force constants, by finite differences, in our DFT code, 16 runs (163 atoms): 112 to 207 s each on one H200.", "HSE06 relaxation and single point, in our DFT code, 2 runs (163 atoms): 23 to 32 s each on one H100.", "r²SCAN relaxation and single point, in our DFT code (163 atoms): 16 s on one H100.", "r²SCAN saddle search and single point, in our DFT code, 9 runs (163 atoms): 13 to 15 s each on one H200.", "HSE06 saddle search and single point, in our DFT code, 9 runs (163 atoms): 25 to 29 s each on one H200.", "r²SCAN saddle search and single point, in our DFT code (163 atoms): 16 s on one H100.", "HSE06 saddle search and single point, in our DFT code, 4 runs (163 atoms): 29 to 68 s each on one H100.", "the molecule H₂ in each method, in our DFT code (2 atoms): 46 s on one H200.", "r²SCAN saddle search and single point, in our DFT code, 3 runs (163 atoms): 189 to 215 s each on 8 vCPUs (AMD EPYC).", "the whole cell's rough r²SCAN force constants, by finite differences, in our DFT code, 3 runs (163 atoms): 143 to 165 s each on one H100.", "r²SCAN force constants by finite differences, in our DFT code, 8 runs (163 atoms): 10 to 16 s each on one H200.", "rough r²SCAN relaxations of a search, in our DFT code, 107 runs (162 to 163 atoms): 146 to 3,419 s each on 4 vCPUs (AMD EPYC, Intel Xeon).", "r²SCAN relaxation and single point, in our DFT code, 2 runs (162 to 163 atoms): 217 to 355 s each on 8 vCPUs (Intel Xeon).", "r²SCAN force constants by finite differences, in our DFT code (163 atoms): 284 s on 8 vCPUs (AMD EPYC)."]}